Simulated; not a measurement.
{"formula": "Mg2CdSe3", "space_group": "Cc", "property": "point defect", "of": {"defect": "Cd vacancy"}, "method": {"name": "r²SCAN+rVV10 supercell at one k-point, searched from several starting structures in PBEsol, corrected for its size, and set against HSE06's band edges", "program": "VASP 6.6.1, with our DFT code for the band edges and the permittivity, and pydefect 0.10.1 for the correction", "known_error": "This sort of defect wasn't checked systematically, but donors' levels deeper than 0.1 eV were 0.4 eV from measured ones on average, and anion vacancies' 0.6 eV, and localised holes were up to 0.8 eV too deep; formation energies were 0.5 eV off for Schottky and Frenkel pairs, nearly all in halides, and a like calculation of neutral oxygen vacancies was 0.8 eV off."}, "notes": ["Charges from +4 to −2 were calculated, in a supercell of 48 atoms whose images lie 11.2 Å apart. There, at one mean-value k-point, away from Γ, VASP relaxed 54 defect structures with PBEsol, and then, with r²SCAN+rVV10, the best at each charge that the defect held. A relaxation stops, often at its first step in the second functional, once it is predicted to gain under 4 meV more in the first or 8 meV in the second, and that gain is counted. One that runs out of steps may have up to 50 meV left. The size correction (after Kumagai and Oba) uses a static permittivity of 7.5.", "The remaining notes are on the crystal's structure and ground state.", "The gap in r²SCAN+rVV10 is typically 20 to 30% too narrow, by our tests."], "caution": "Some of these results are doubtful; see the notes after them.", "structure": {"cell": {"a": 7.327, "b": 12.691, "c": 7.33, "beta": 109.48}, "sites": [["Mg", "4a", 0, 0.0828, 0], ["Mg", "4a", 0.0017, 0.2488, 0.5], ["Cd", "4a", 0.0019, 0.415, 0.001], ["Se", "4a", 0.3707, 0.0874, 0.1184], ["Se", "4a", 0.373, 0.2552, 0.6287], ["Se", "4a", 0.385, 0.4168, 0.129]], "relaxed_in": "r²SCAN+rVV10", "starting_structure": "a calculated one from the Alexandria database"}, "values": {"host_band_gap_eV": 2.88, "stable_charges": [2, -1, -2], "transition_levels": [{"charges": "+2/-1", "above_valence_band_eV": null, "below_conduction_band_eV": null}, {"charges": "-1/-2", "above_valence_band_eV": 1.81, "below_conduction_band_eV": 1.07, "kind": "hole localised at the defect"}], "formation_energy_with_fermi_level_at_valence_band_top_eV": {"+3": 1.53, "+2": 1.24, "0": 3.0, "-1": 3.35, "-2": 5.16}, "formation_energy_with_fermi_level_in_mid_gap_eV": 1.9, "growth_for_these_energies": {"favours_the_defect": "most", "chemical_potentials_from_elements_at_0_K_eV": {"Cd": -1.39}, "in_equilibrium_with": ["the phases into which the crystal would decompose, in its place", "solid CdSe from the Materials Project", "solid MgSe from the Materials Project", "solid MgSe₂ from the Materials Project"]}, "opposite_growth": {"chemical_potentials_from_elements_at_0_K_eV": {"Cd": 0.0}, "in_equilibrium_with": ["the phases into which the crystal would decompose, in its place", "elemental Cd"], "adds_to_formation_energy_eV": 1.39}, "unpaired_electrons": {"+2": 0, "-1": 1, "-2": 0}, "capture_of_a_carrier": {"charge_before": -1, "captures": "electron", "zero_phonon_line_eV": 1.07, "relaxation_energy_eV": 0.53, "mean_phonon_energy_meV": 24, "huang_rhys_factor": 21.9, "classical_barrier_to_nonradiative_capture_eV": 0.14, "emission_peak_if_radiative_eV": 0.54, "emission_width_at_300_K_eV": 0.4}}, "ground_state": {"method": "r²SCAN+rVV10", "program": "our DFT code", "energy_above_hull_meV_per_atom": 17, "magnetic_order": "none"}, "notes_on_the_results": {"notes": ["Aligned by the mean electrostatic potential, HSE06's valence-band top lies 0.31 eV below r²SCAN+rVV10's, and its conduction-band bottom 0.13 eV above r²SCAN+rVV10's, whose gap is 2.44 eV with the supercell's settings. Unless it is said below, a deep level stays put while those edges move, so its depth changes by that edge's shift.", "The level (+2/−1) isn't settled, since if the localised hole comes out too deep, it comes out too near the valence band. The crossing (+2/−2) doesn't depend on that, and lies 0.98 eV above the valence-band top. At the level (−1/−2) the hole is localised on a single Se (one with 1 Cd and 2 Mg neighbours). Its energy is taken from the orbital that it empties, in the distorted cell with that orbital filled, since r²SCAN would spread it out, and moves with the valence-band top from r²SCAN to HSE06.", "At a charge of −2, its 4 nearest Se (at first 2.65 Å away) move about 0.2 Å inwards. At a charge of +2, one Se atom nearby moves 3.3 Å, into the empty site, and then has 3 Se at 2.56 to 2.61 Å. At a charge of −1 the defect has the localised hole. 75% of its orbital is on one Se. The Se's 2 bonds to Mg, of 2.50 Å, lengthen by 0.10 Å, and its bond to Cd, of 2.59 Å, lengthens by 0.11 Å. The Se moves 0.40 Å relative to those neighbours.", "At a charge of 0 it or the atoms near it can rearrange, but the best such structure that was found misses being stable by 0.36 eV where it comes nearest: one Se atom nearby moves 1.0 Å towards the site, and then has 1 Se at 2.43 Å and 2 Mg at 2.66 Å, while one other Se atom moves 0.9 Å.", "These energies put the crystal 17 meV per atom above its competing phases of other formulas, which is within the functional's error, so it is taken as level with them, which narrows the chemical potentials' range or fixes them.", "At a charge of −1 the defect can capture an electron from the conduction-band bottom, which frees 1.07 eV. The atoms then move, by 5.2 amu^½ Å in mass-weighted distance, and give 0.53 eV to phonons, so the emission peaks at 0.54 eV. Of that relaxation, 0.14 eV is the correction for the cell's size, mostly for the ions' polarisation beyond it. The motion and its forces are only those within the cell. By the forces that set off that motion, the phonons' mean energy is 24 meV, and so the Huang–Rhys factor is 22. That makes the band 0.27 eV wide at half its height in the cold, and 0.40 eV at 300 K. The two states' parabolas cross 0.14 eV up, which is the classical barrier to capture without light. Any error in HSE06's gap passes into these energies. Stiff modes rule the phonons' mean energy, so the Huang–Rhys factor is a lower bound. In our tests in GaN, this method's emission peaks were 0.15 to 0.9 eV too low.", "At a charge of 0 at least one starting structure didn't settle, or rearranged the whole cell, and is left out. At a charge of 0 or above, the vacancy's holes can bond the anions around it in many ways. So further starting structures brought those anions together, or moved one towards the empty site. The most promising new structures, if any, were also relaxed in r²SCAN+rVV10, and count where it finds them clearly lower. A still lower one isn't ruled out.", "These numbers aren't settled, and are only for information. Counted from the valence-band top, the runs put the level (+2/−1) at 0.70 eV.", "With the Fermi level less than 0.31 eV below the conduction-band bottom its energy is below zero, so it would form until it had pushed the Fermi level back.", "The size correction reaches 1.7 eV, so the energy at a charge of +3 is less sure. At a charge of +2 it has in effect become Se on Cd's site beside a vacancy of Se. No barrier to that change was calculated, so a plain vacancy may persist, with other levels. Only the nearest neighbours are listed, so longer bonds may be left out. HSE06 often makes so wide a gap too narrow, by a few tenths of an eV or, in the widest, by over 2 eV, so levels may lie further from one edge or both than is given, and one just inside the true gap may be missed. The edges' error also passes into the formation energies of charged states, and of those with a shallow or localised carrier."]}, "run_times": {"this_property": ["Our DFT code, r²SCAN single point, 2 runs (12 atoms): 19 s (36 k-points) and 56 s (5×5×5 k-mesh) on 4 vCPUs (Intel Xeon).", "Our DFT code, r²SCAN single point with band energies, 2 runs (12 atoms, 36 k-points): 28 s (bands at 13 k-points) and 73 s (bands at 78 k-points) on 4 vCPUs (Intel Xeon).", "Our DFT code, HSE06 single point with band energies (12 atoms, 36 k-points, bands at 1 k-point): 2.1 min on 16 vCPUs (AMD EPYC).", "Our DFT code, r²SCAN single point with band energies (12 atoms, 4×4×4 k-mesh, bands at 4 k-points): 20 s on 4 vCPUs (AMD EPYC).", "Our DFT code, r²SCAN DFPT Γ-point phonons, permittivity and Born charges with their ground state (12 atoms, 60 k-points, further k-points of its own for the field's response): 1.8 min on 16 vCPUs (AMD EPYC).", "pydefect, finite-size charge corrections, 55 runs: 2 to 4 s each on 4 vCPUs (AMD EPYC), summing to 2.3 min.", "Its runs, timed or not, include those on the perfect crystal, and any on an element, but not those behind its hull of competing phases."]}}